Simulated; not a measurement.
{"formula": "B2F4", "space_group": "P2_1/c", "property": "electric field gradients and quadrupole couplings", "method": {"name": "r²SCAN+rVV10", "program": "dft", "known_error": "In our tests on 74 crystals, 83 quadrupole couplings of various elements lay typically 10% from the measured ones, and within 25% four times in five, though small ones can be far off."}, "notes": ["The gradients are for atoms at rest. Vzz is the tensor's principal value of largest size. A coupling is the size of eQVzz/h, for the isotope's tabulated quadrupole moment Q (Stone, IAEA, INDC(NDS)-0833, 2021). A site's number counts its element's sites in the structure's order.", "The remaining notes are on the crystal's structure and ground state.", "In a crystal of molecules, the gap in r²SCAN+rVV10 was typically 35 to 45% narrower than by G₀W₀ in our tests."], "caution": "Some of these results are doubtful; see the notes after them.", "values": {"sites": {"B": {"Vzz_1e21_V_per_m2": 3.49, "asymmetry": 0.6, "Vzz_axis": "at 90° to its shortest bond (to F)", "isotope": "11B", "quadrupole_coupling_size_MHz": 3.43, "highest_NQR_line_MHz": 1.81}, "F1": {"Vzz_1e21_V_per_m2": 12.1, "asymmetry": 0.85}, "F2": {"Vzz_1e21_V_per_m2": 12.2, "asymmetry": 0.83}}}, "structure": {"cell": {"a": 4.538, "b": 5.493, "c": 6.409, "beta": 116.88}, "sites": [["B", "4e", 0.147, 0.0321, 0.1399], ["F", "4e", 0.1056, -0.0302, 0.3246], ["F", "4e", 0.425, 0.1448, 0.1811]], "relaxed_in": "r²SCAN+rVV10", "starting_structure": "a measured one from the Crystallography Open Database"}, "ground_state": {"method": "r²SCAN+rVV10", "program": "dft", "energy_above_hull_meV_per_atom": 137, "magnetic_order": "none"}, "notes_on_the_results": {"notes": ["By Löwdin's projections, B's p orbital along the axis of Vzz holds 0.35 electrons, and the two across it 0.64 each on average. These counts move charge from anions to cations, so they compare only between sites with like neighbours, and to about 0.03 electron. In our tests such counts followed large changes of a gradient, but not always those of about 10%.", "Where the asymmetry is near 1, Vzz's sign and axis say little.", "The remaining notes are on the crystal's structure and ground state.", "The crystal's relaxation moved far from the starting structure.", "Its volume ends 16% smaller and its cell's b ends 16% shorter than in the measured structure from which it began. The calculation leaves out thermal and zero-point expansion."]}, "run_times": {"this_property": ["r²SCAN+rVV10 single point with electric field gradients (12 atoms, 280 k-points): 10 s on 16 vCPUs (Intel Xeon).", "r²SCAN+rVV10 single point (12 atoms, 280 k-points): 10 s on 16 vCPUs (Intel Xeon).", "Together these used 5.3 vCPU-minutes."]}}